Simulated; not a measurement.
{"formula": "Cu2NiSe2", "space_group": "Ibam", "property": "orbital make-up of the electronic states", "method": {"name": "r²SCAN, with Löwdin's projections of the states", "program": "our DFT code", "known_error": "In our tests on 61 crystals, our DFT code and VASP agreed within 0.05 eV on a centre and 1 point on a share nine times in ten, but another choice of orbitals often changes a share by 10 to 60% of itself, and typically moves a centre by 0.1 eV, or by 0.3 for an early metal's d and 0.7 for a metal's p."}, "notes": ["Our DFT code projects the states on free atoms' orbitals, made orthogonal by Löwdin's method, and our own script averages over energy, so counts and shares are approximate.", "A shell's centre is the mean energy of the middle 80% of its filled states, over all its element's atoms, and its marks are the means around their 10% and 90% points. Its count includes its share of the bonds, so a formally empty shell has one too.", "Energies are from the Fermi level, and states are counted down to −12 eV, or −17 for Se 4p. A shell may have gaps between its marks, so its centre is a mean and needn't be a level. Weight in a distant band can pull a mark far out, and the centre too.", "Densities of states are of both spins, and are converged to about 5%, except beside narrow peaks and in dips. Those at the Fermi level are averaged over about 0.1 eV, so beside a steep edge they take in its tail.", "The rest of the states lies in shells that aren't named, such as most elements' outer s, or in no orbital, as between the atoms. Most metals' empty p shells aren't projected on, so their neighbours' counts and shares take in part of that weight.", "These states are calculated without spin–orbit coupling, which would split Se 4p.", "The remaining notes are on the crystal's structure and ground state.", "r²SCAN can give a metal moments that are too large, or that the real one lacks, and can choose the wrong order."], "structure": {"cell": {"a": 5.833, "b": 10.22, "c": 5.148}, "sites": [["Cu", "8j", 0.1681, 0.3833, 0], ["Ni", "4a", 0, 0, 0.25], ["Se", "8j", 0.2518, 0.1382, 0]], "relaxed_in": "r²SCAN", "starting_structure": "a calculated one from the Alexandria database"}, "values": {"filled_shells": {"Cu 3d": {"electrons_per_atom": 9.7, "centre_eV": -2.63, "lower_mark_eV": -4.2, "upper_mark_eV": -1.5}, "Ni 3d": {"electrons_per_atom": 8.8, "centre_eV": -2.21, "lower_mark_eV": -4.4, "upper_mark_eV": -0.8}, "Se 4p": {"electrons_per_atom": 4.7, "centre_eV": -4.46, "lower_mark_eV": -6.7, "upper_mark_eV": -0.9}}, "states_at_the_fermi_level_per_eV_per_atom": 0.69, "mean_states_per_eV_per_atom_in_ranges_from_the_fermi_level": {"−1.5 to 0 eV": 0.76, "−0.3 to 0 eV": 0.63, "0 to 0.3 eV": 0.66, "0 to 1.5 eV": 0.27}, "shares_at_the_fermi_level_percent": {"Se 4p": 42, "Ni 3d": 30, "Cu 3d": 22, "the rest": 6}, "states_at_the_fermi_level_per_eV_per_atom_of_its_element": {"Cu 3d": 0.38, "Ni 3d": 1.04, "Se 4p": 0.73}}, "ground_state": {"method": "r²SCAN", "program": "our DFT code", "energy_above_hull_meV_per_atom": 86, "magnetic_order": "antiferromagnetic"}, "notes_on_the_results": {"notes": ["Within 1.5 eV of the Fermi level the density of states, per eV and atom and averaged over about 0.1 eV, is highest (1.16) at the lower end of that range. Within 1.5 eV of the Fermi level it is lowest (0.010) at +1.15 eV."]}, "run_times": {"this_property": ["Our DFT code, r²SCAN single point with density of states (20 atoms, 168 k-points, 1,001-point k-mesh for the density of states, spin-polarised): 2.3 min on 16 vCPUs (AMD EPYC)."]}}